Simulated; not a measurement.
{"step": "CNH* → CN* + H*", "face": "Mo(110)", "about": "Part of a network of reactions for the thermal atomic layer deposition of Mo on itself. The slab was cut from the crystal at rev-vdW-DF2's lattice (a = 3.149 Å), and is 6.7 Å thick, with its lowest 50% of atoms held. In rev-vdW-DF2's tests of this slab with Cl, CO and an adatom, a finer k-mesh than the energies' moved an energy of adsorption by up to 0.03 eV (1.5%), a wider cell (where the site was the same) by 0.02 eV (0.8%), and more held layers by 0.02 eV (0.9%), where the percentages are of those energies' mean size. ", "method": "Plane-wave PAW DFT in our DFT code. rev-vdW-DF2 made the structures and vibrations, from starts that learned potentials proposed, and r²SCAN+rVV10, optB88-vdW and RPBE are single points on those structures. optB88-vdW is close kin to rev-vdW-DF2, so their agreement shows little, and RPBE has no dispersion, so it binds large fragments too weakly. A star marks what is adsorbed. Each fragment is alone in its cell on a clean face, where a film that grows is crowded and rough. Energies are electronic, with no zero-point energy unless they say so. The slab is Mo64, with its lowest 32 atoms held, in a cell of 1.12 nm² by 22.5 Å, with a dipole correction. Its k-mesh is 2×2 shifted for structures and 3×3 for energies, which are extrapolated from a Gaussian smearing of 0.2 eV. Each energy had a search for lower electronic states. rev-vdW-DF2's also tested for a magnet, and the other methods have spin only where it found one. Wavenumbers are with the slab held still, so by the reduced mass the stretch of a bond to one of its atoms is too low, by up to about half where that atom is much the lighter. Reactants and products are each at their lowest found, and apart, from runs that aren't among those timed here. Atoms count as bonded within 1.22 times the sum of their covalent radii plus 0.1 Å, and hollows of different stacking aren't told apart.", "search": "The learned potential PET-MAD began 18 scans and 40 guesses with the bonds half made, and refined the lowest, which it also tried at 24 other places. Another learned potential climbed from 32 copies of the lowest tops. DFT tried 3 of the lowest paths, and a lower one may exist. Moves between sites and conformers are taken to be faster than the step. One calculator jumped between all these structures, which is the likely cause of any warning on its trajectory's energy.", "known_errors": ["Against 15 barriers of small molecules on Ru, Rh, Ir and NiAl, derived from measurements (three are those of functionals that match molecular beams, one of them RPBE), the mean absolute error was 0.41 eV (46% of the mean size) in rev-vdW-DF2, 0.50 (55%) in r²SCAN+rVV10, 0.35 (39%) in optB88-vdW and 0.16 (18%) in RPBE. On average rev-vdW-DF2 put the 7 from the gas 0.56 eV (77%) too low, the 5 splittings on the surface 0.29 eV (31%) too low and the 3 recombinations 0.28 eV (22%) too high. In rev-vdW-DF2, 29 differences between them of over 0.2 eV (0.87 on average) were 58% off, and 86% had the right sign. So rev-vdW-DF2 missed our pass mark (0.2 eV and 25%, with differences under 50% off and 85% right in sign). RPBE met it. Trends between faces are barely tested. No measured case had a halogen, a precursor or a large ligand, or was on Mo or a silicide.", "A random 162 steps were searched again on PET-MAD alone, about three times as hard and from another seed. In rev-vdW-DF2 its top was over 0.1 eV lower (about 14% of a typical barrier) in 24, and that much higher in 11. Only 10 of the lower ones were converged saddles that lead to the products, and those were at most 0.5 eV lower.", "As a test of the program alone, VASP made r²SCAN+rVV10 single points on the same structures for 1099 steps of smaller fragments without spin. Its barriers differed from our DFT code's by a mean 0.004 eV (0.6% of their mean size), and by at most 0.03."], "outcome": "The top is a saddle that was converged on DFT's forces, with a negative curvature along its mode. DFT relaxations from its two sides gave the structures before and after it. Those could stop at 0.05 eV/Å, so either may be a shelf and no true minimum.", "top_above_the_reactants_eV": {"rev-vdW-DF2": 0.96, "r²SCAN+rVV10": 0.99, "optB88-vdW": 0.97, "RPBE": 0.87, "range": "0.12 eV, 13% of their mean size (0.03 eV without RPBE)"}, "reaction_energy_eV": {"rev-vdW-DF2": -0.74, "r²SCAN+rVV10": -0.81, "optB88-vdW": -0.74, "RPBE": -0.72, "range": "0.09 eV, 12% of their mean size (0.07 eV without RPBE)", "signs": "agree"}, "rates": {"about": "By transition-state theory, at kT/h over the highest in free energy of the top and the two sides, with no tunnelling, diffusion or count of equivalent paths. Where two fragments meet, a constant is per site, and is to be multiplied by both coverages. The adsorbate's atoms vibrate harmonically on a rigid slab, with imaginary modes and those under 50 cm⁻¹ raised to that, which understates the entropy of what is loosely bound.", "°C": [200, 300, 400], "forward": {"rev-vdW-DF2_zero_point_change_to_the_top_eV": -0.18, "rev-vdW-DF2_prefactor_over_the_top_at_300_°C_per_s": "1.1e+13", "log10_rate_constant_per_s": {"rev-vdW-DF2": [4.6, 6.1, 7.2], "r²SCAN+rVV10": [4.3, 5.8, 7.0], "optB88-vdW": [4.5, 6.1, 7.2], "RPBE": [5.6, 6.9, 7.9], "range": [1.3, 1.1, 0.9], "range_without_RPBE": [0.3, 0.3, 0.2]}}, "backward": {"rev-vdW-DF2_zero_point_change_to_the_top_eV": -0.05, "rev-vdW-DF2_prefactor_over_the_top_at_300_°C_per_s": "1.5e+13", "log10_rate_constant_per_s": {"rev-vdW-DF2": [-4.5, -1.4, 0.8], "r²SCAN+rVV10": [-5.6, -2.3, 0.1], "optB88-vdW": [-4.6, -1.4, 0.8], "RPBE": [-3.3, -0.3, 1.7], "range": [2.3, 2.0, 1.6], "range_without_RPBE": [1.1, 0.9, 0.7]}}}, "in_rev-vdW-DF2": {"apart": {"CNH*": "C to 3 Mo; N to 3 Mo", "CN*": "C to 3 Mo; N to 3 Mo", "H*": "H to 3 Mo"}, "along_the_path": {"before": {"eV_against_the_top_on_the_structures_mesh": -0.77, "parting_N2–H3_Å": 1.02, "bonded": "C to 3 Mo; N to 2 Mo"}, "top": {"eV_against_the_top_on_the_structures_mesh": 0.0, "parting_N2–H3_Å": 1.34, "bonded": "C to 3 Mo; N to 2 Mo; H to 1 Mo"}, "after": {"eV_against_the_top_on_the_structures_mesh": -1.0, "parting_N2–H3_Å": 2.37, "bonded": "C to 3 Mo; N to 2 Mo; H to 3 Mo"}}, "at_the_top": {"bonds_to_the_slab_Å": {"C1–Mo(s)": [2.03, 2.23, 2.29], "N2–Mo(s)": [2.25, 2.35], "H3–Mo(s)": [1.92]}, "own_bonds_Å": {"C1–N2": 1.3, "N2–H3": 1.34}, "bader_charge_e": -1.17, "bader_charges_e": {"C1": -0.08, "N2": -1.14, "H3": 0.04}, "work_function_eV": {"clean": 4.84, "with_it": 4.97}, "d_band_centre_of_the_bonded_atoms_when_clean_eV": -0.21, "largest_move_of_a_slab_atom_Å": 0.13, "wavenumbers_cm-1": "1209i 254 286 373 397 491 669 1367 1390", "structure_Å": "C1 0.00 0.00 1.42; N2 0.17 1.21 1.86; H3 -0.74 2.15 1.58; Mo(s) -1.33 1.16 0.05; Mo(s) -0.33 -1.48 0.08; Mo(s) 1.53 1.05 0.07"}}, "run_times": ["a search for a fragment's poses with the learned potential PET-MAD (67 atoms): 71 s on 16 vCPUs (AMD EPYC).", "a search for a step's saddles with the learned potential PET-MAD (67 atoms): 339 s on 16 vCPUs (AMD EPYC).", "rev-vdW-DF2 search for a saddle and its ends in our DFT code, with the learned potential PET-MAD choosing the steps, 2 runs (67 atoms): 292 to 574 s each on 16 vCPUs (AMD EPYC).", "rev-vdW-DF2 relaxation of a slab in our DFT code (64 atoms): 29 s on 16 vCPUs (AMD EPYC).", "rev-vdW-DF2 single point on a slab in our DFT code, with a search for lower electronic states, 3 runs (64 to 67 atoms): 19 to 242 s each on 16 vCPUs (AMD EPYC).", "r²SCAN+rVV10 single point on a slab in our DFT code, with a search for lower electronic states, 2 runs (64 to 67 atoms): 123 to 129 s each on 16 vCPUs (AMD EPYC).", "optB88-vdW single point on a slab in our DFT code, with a search for lower electronic states, 2 runs (64 to 67 atoms): 37 s each on 16 vCPUs (AMD EPYC).", "RPBE single point on a slab in our DFT code, with a search for lower electronic states, 2 runs (64 to 67 atoms): 32 to 35 s each on 16 vCPUs (AMD EPYC).", "searches for saddles and their ends with a learned potential, and not DFT (67 atoms): 13 s on one shared H100.", "rev-vdW-DF2 force constants of an adsorbate by finite differences in our DFT code (67 atoms): 197 s on 16 vCPUs (AMD EPYC)."]}